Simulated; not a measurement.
{"formula": "Sc4MgPd5", "space_group": "P4/mmm", "property": "vacancy", "of": {"defect": "Sc vacancy", "site": ["Sc", "2g", 0, 0, 0.3978], "charge": 0}, "method": {"name": "r²SCAN supercell, relaxed in a fixed cell", "program": "dft", "known_error": "In 25 pure metals the vacancy's energy was 0.3 eV from the measured one on average and up to 1.1 eV off; no alloy or metallic compound was checked, and of magnetic compounds only two oxides, whose O vacancies were 0.3 and 0.9 eV too high."}, "notes": ["It is in a supercell of 80 atoms that repeats every 9.3 Å.", "In the compound the chemical potential of Sc is at most its element's, and wherever it is lower, the vacancy costs less by as much.", "An element's sites are numbered in the order in which the structure lists them."], "values": {"formation_energy_with_its_atom_put_in_its_element_eV": 2.18, "the_same_with_no_atom_moved_eV": 2.68, "element_as": "hcp Sc (space group P6_3/mmc, ferromagnetic in r²SCAN, unlike the real metal; the moments lower that metal by about 40 meV per Sc atom)", "change_of_net_moment_muB": 0.0}, "structure": {"cell": {"a": 3.279, "c": 16.243}, "sites": [["Sc", "2g", 0, 0, 0.1939], ["Sc", "2g", 0, 0, 0.3978], ["Mg", "1a", 0, 0, 0], ["Pd", "1d", 0.5, 0.5, 0.5], ["Pd", "2h", 0.5, 0.5, 0.0962], ["Pd", "2h", 0.5, 0.5, 0.2954]], "relaxed_in": "r²SCAN", "starting_structure": "a calculated one from the Alexandria database"}, "ground_state": {"method": "r²SCAN", "program": "dft", "energy_above_hull_meV_per_atom": 0, "magnetic_order": "none"}, "notes_on_the_results": {"notes": ["Of the sites that DFT relaxed, the cheapest is Sc2. The energy with no atom moved is rough, since it adds the gain by relaxing as found on the relaxation's coarser k-points.", "Relaxing moves the nearest atoms: 8 Pd by 0.21 Å outwards on average; 6 Sc by 0.22 Å inwards on average.", "The final run's finer k-points raised the vacancy's energy by 0.09 eV, which is included. A learned potential (PET-OMat) gave DFT its first guesses, and found no other low minimum by pushing the atoms around this vacancy. Also relaxed: Sc1, 0.33 eV higher (its largest move is Sc's 0.25 Å). That comparison is only on the relaxation's coarser k-points."]}, "run_times": {"this_property": ["The learned potential PET-OMat, relaxations of a supercell with a vacancy (79 atoms, 2 defect positions): 56 s on 16 vCPUs (Intel Xeon).", "r²SCAN relaxation in a fixed cell, 3 runs (18 k-points, 4 steps): from 63 s (79 atoms) to 65 s (80 atoms) on 16 vCPUs (AMD EPYC), summing to 3.2 min.", "r²SCAN single point, 7 runs (79 atoms): from 48 s (18 k-points) to 2.1 min (100 k-points) on 16 vCPUs, summing to 11 min.", "r²SCAN single point, 2 runs (10 atoms): 21 s (144 k-points) and 23 s (800 k-points) on 4 vCPUs.", "Together these used 4.0 vCPU-hours.", "Its runs, timed or not, include those on the perfect crystal, but not any shared ones behind its element's energy."]}}